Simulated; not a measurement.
{"formula": "La2ZnTiO6", "space_group": "P2_1/c", "property": "phonon spectrum", "method": {"name": "harmonic phonons by finite displacements in r²SCAN", "program": "The DFT code for the forces and phonopy 4.13 for the interpolation, with our own scripts for the force constants and sums", "known_error": "In our tests of r²SCAN on insulators without moments, the highest optical frequency at Γ, without any longitudinal shift, was typically 1.3% from the measured one (91 crystals) and the entropy at 298 K 1.2% (62), with nine in ten within about 6 and 4%, but one soft polar mode was 30% too low."}, "notes": ["The force constants are from frozen waves at 8 distinct wavevectors, on a superlattice that is at least 11 Å across.", "The LO–TO splitting is from Born charges and ε∞ found by perturbation theory with r²SCAN.", "The sums over the modes are given whether or not the crystal survives to each temperature, and leave out anharmonicity and thermal expansion.", "An instability between the calculated wavevectors could be missed, as could a weak one to a uniform strain.", "The Debye temperature is that of a Debye spectrum with the same mean frequency, and can lie far from the usual one, which rests on the sound waves.", "The dispersion's lines are in the reciprocal axes of the conventional cell, and run from Γ up to the wave that doubles the primitive cell. A point with * is interpolated, which is least sure for the lowest branches, and can make a real mode imaginary. At ζ = 0 the longitudinal modes have their shift for that direction.", "Wavevectors q are in the reciprocal axes of the conventional cell.", "The remaining notes are on the crystal's structure and ground state.", "In a wide-gap oxide of Ti, V, Nb, Ta, Mo or W, the gap in r²SCAN is typically 0 to 15% below the measured edge of absorption, by our tests."], "values": {"has_imaginary_modes": false, "highest_frequency_cm-1": 700, "optical_frequencies_at_gamma_cm-1": [83, 91, 97, 99, 103, 126, 135, 142, 142, 146, 152, 153, 156, 157, 160, 169, 184, 186, 190, 191, 197, 213, 227, 228, 252, 271, 277, 284, 289, 304, 306, 322, 342, 345, 355, 357, 361, 373, 411, 419, 421, 427, 434, 439, 440, 448, 452, 484, 499, 503, 507, 512, 531, 553, 611, 678, 700], "frequencies_at_zone_boundary_cm-1": {"q = (1/2, 1/2, 1/2)": [63, 63, 80, 80, 92, 92, 98, 98, 100, 100, 141, 141, 141, 141, 152, 152, 164, 164, 205, 205, 205, 205, 231, 231, 241, 241, 244, 244, 282, 282, 285, 285, 292, 292, 331, 331, 351, 351, 383, 383, 401, 401, 406, 406, 435, 435, 452, 452, 502, 502, 503, 503, 505, 505, 557, 557, 611, 611, 679, 679], "q = (0, 0, 1/2)": [67, 67, 68, 68, 103, 103, 110, 110, 122, 122, 124, 124, 149, 149, 156, 156, 174, 174, 183, 183, 194, 194, 212, 212, 214, 214, 239, 239, 278, 278, 296, 296, 302, 302, 326, 326, 357, 357, 363, 363, 417, 417, 421, 421, 436, 436, 442, 442, 478, 478, 493, 493, 503, 503, 527, 527, 638, 638, 692, 692], "q = (0, 1/2, 1/2)": [72, 72, 78, 78, 86, 86, 99, 99, 103, 103, 119, 119, 173, 173, 177, 177, 185, 185, 186, 186, 203, 203, 213, 213, 223, 223, 244, 244, 286, 286, 292, 292, 301, 301, 334, 334, 358, 358, 371, 371, 381, 381, 404, 404, 430, 430, 446, 446, 488, 488, 494, 494, 504, 504, 516, 516, 663, 663, 685, 685], "q = (1/2, 1/2, 0)": [73, 73, 81, 81, 90, 90, 94, 94, 109, 109, 118, 118, 152, 152, 156, 156, 193, 193, 204, 204, 206, 206, 217, 217, 241, 241, 246, 246, 270, 270, 295, 295, 310, 310, 314, 314, 354, 354, 382, 382, 390, 390, 401, 401, 439, 439, 454, 454, 488, 488, 496, 496, 528, 528, 538, 538, 629, 629, 679, 679], "q = (1/2, 0, 1/2)": [74, 74, 81, 81, 87, 87, 105, 105, 108, 108, 129, 129, 152, 152, 168, 168, 172, 172, 194, 194, 197, 197, 211, 211, 225, 225, 250, 250, 257, 257, 290, 290, 296, 296, 323, 323, 354, 354, 373, 373, 388, 388, 402, 402, 430, 430, 447, 447, 490, 490, 496, 496, 524, 524, 529, 529, 649, 649, 688, 688], "q = (1/2, 0, 0)": [74, 79, 82, 86, 91, 91, 93, 102, 103, 106, 107, 119, 157, 165, 168, 174, 177, 183, 195, 198, 199, 205, 208, 211, 214, 227, 231, 239, 265, 273, 277, 286, 296, 308, 321, 323, 346, 358, 363, 364, 374, 384, 401, 409, 422, 437, 437, 450, 486, 492, 498, 510, 515, 516, 518, 528, 657, 666, 688, 689], "q = (0, 1/2, 0)": [75, 75, 80, 80, 91, 91, 102, 102, 111, 111, 121, 121, 152, 152, 180, 180, 185, 185, 187, 187, 207, 207, 210, 210, 228, 228, 248, 248, 281, 281, 290, 290, 304, 304, 337, 337, 355, 355, 368, 368, 397, 397, 406, 406, 440, 440, 448, 448, 469, 469, 506, 506, 513, 513, 521, 521, 647, 647, 684, 684]}, "dispersion_cm-1": {"(ζ, 0, 0)": {"ζ = 0": [0, 0, 0, 83, 91, 98, 99, 103, 126, 135, 142, 142, 146, 153, 154, 156, 160, 166, 169, 184, 186, 190, 196, 213, 223, 228, 252, 261, 277, 281, 284, 289, 306, 310, 322, 345, 349, 355, 358, 373, 411, 419, 421, 427, 434, 439, 440, 448, 452, 484, 487, 499, 503, 507, 526, 553, 611, 656, 678, 700], "ζ = 1/4*": [43, 53, 82, 90, 91, 93, 99, 101, 109, 119, 122, 132, 154, 161, 163, 167, 169, 174, 175, 187, 192, 208, 209, 209, 223, 224, 231, 253, 269, 277, 281, 298, 300, 313, 315, 328, 339, 356, 362, 366, 396, 400, 407, 418, 427, 438, 438, 467, 477, 478, 492, 495, 509, 515, 525, 534, 640, 658, 684, 695], "ζ = 1/2": [74, 79, 82, 86, 91, 91, 93, 102, 103, 106, 107, 119, 157, 165, 168, 174, 177, 183, 195, 198, 199, 205, 208, 211, 214, 227, 231, 239, 265, 273, 277, 286, 296, 308, 321, 323, 346, 358, 363, 364, 374, 384, 401, 409, 422, 437, 437, 450, 486, 492, 498, 510, 515, 516, 518, 528, 657, 666, 688, 689]}, "(0, ζ, 0)": {"ζ = 0": [0, 0, 0, 83, 91, 97, 100, 103, 126, 135, 142, 142, 147, 152, 155, 156, 157, 168, 169, 184, 186, 191, 197, 213, 227, 228, 252, 271, 274, 284, 289, 302, 304, 306, 323, 342, 345, 357, 361, 373, 403, 419, 421, 427, 434, 439, 440, 446, 448, 472, 484, 503, 507, 512, 531, 553, 611, 649, 678, 700], "ζ = 1/4*": [45, 52, 63, 86, 93, 93, 105, 106, 120, 121, 125, 126, 149, 156, 163, 168, 168, 178, 179, 189, 192, 199, 209, 210, 227, 232, 247, 266, 282, 287, 290, 296, 299, 308, 323, 331, 349, 355, 363, 385, 389, 413, 415, 419, 436, 438, 445, 447, 460, 469, 487, 507, 508, 514, 525, 542, 628, 648, 677, 697], "ζ = 1/2": [75, 75, 80, 80, 91, 91, 102, 102, 111, 111, 121, 121, 152, 152, 180, 180, 185, 185, 187, 187, 207, 207, 210, 210, 228, 228, 248, 248, 281, 281, 290, 290, 304, 304, 337, 337, 355, 355, 368, 368, 397, 397, 406, 406, 440, 440, 448, 448, 469, 469, 506, 506, 513, 513, 521, 521, 647, 647, 684, 684]}, "(0, 0, ζ)": {"ζ = 0": [0, 0, 0, 83, 91, 97, 99, 103, 126, 135, 142, 142, 146, 153, 156, 157, 160, 169, 171, 184, 186, 190, 191, 213, 222, 228, 252, 253, 277, 284, 289, 301, 306, 313, 322, 342, 345, 355, 361, 373, 411, 419, 421, 427, 434, 439, 440, 448, 452, 470, 485, 499, 503, 507, 530, 553, 611, 654, 678, 700], "ζ = 1/4*": [37, 38, 64, 84, 86, 98, 102, 104, 119, 129, 135, 146, 148, 152, 155, 158, 166, 172, 175, 184, 186, 194, 198, 214, 218, 229, 235, 253, 276, 284, 292, 295, 304, 309, 323, 336, 351, 357, 359, 370, 413, 419, 421, 424, 434, 438, 441, 450, 456, 482, 489, 495, 498, 507, 528, 541, 622, 650, 683, 698], "ζ = 1/2": [67, 67, 68, 68, 103, 103, 110, 110, 122, 122, 124, 124, 149, 149, 156, 156, 174, 174, 183, 183, 194, 194, 212, 212, 214, 214, 239, 239, 278, 278, 296, 296, 302, 302, 326, 326, 357, 357, 363, 363, 417, 417, 421, 421, 436, 436, 442, 442, 478, 478, 493, 493, 503, 503, 527, 527, 638, 638, 692, 692]}}, "density_of_states": {"bin_width_cm-1": 40, "percent_of_modes": [0, 5, 12, 6, 12, 9, 5, 8, 6, 6, 7, 5, 9, 3, 0, 1, 3, 3]}, "mean_frequency_cm-1": 304, "mean_frequency_by_element_cm-1": {"La": 126, "Zn": 177, "Ti": 316, "O": 382}, "debye_temperature_of_the_mean_frequency_K": 582, "widest_gap_cm-1": 54, "branch_groups": [{"branches": 56, "range_cm-1": [0, 557], "kinetic_energy_percent": {"O": 58, "La": 21, "Zn": 11, "Ti": 10}}, {"branches": 2, "range_cm-1": [611, 666], "kinetic_energy_percent": {"O": 86, "Ti": 12}}, {"branches": 2, "range_cm-1": [677, 700], "kinetic_energy_percent": {"O": 99}}], "zero_point_energy_meV_per_atom": 56.5, "vibrational_free_energy_meV_per_atom": {"50 K": 56, "100 K": 54, "200 K": 43, "298 K": 24, "600 K": -73, "1000 K": -259}, "vibrational_entropy_J_per_K_mol_atoms": {"50 K": 1.7, "100 K": 6.0, "200 K": 15.1, "298 K": 22.6, "600 K": 38.1, "1000 K": 50.4}, "isochoric_heat_capacity_J_per_K_mol_atoms": {"50 K": 3.7, "100 K": 9.4, "200 K": 16.9, "298 K": 20.4, "600 K": 23.6, "1000 K": 24.4}, "isochoric_specific_heat_at_298_K_J_per_g_K": 0.418, "mean_on_site_force_constant_N_per_m": {"La": 178, "Zn": 135, "Ti": 329, "O": 159}, "rms_displacement_along_one_axis_at_298_K_Å": {"La": 0.077, "Zn": 0.074, "Ti": 0.065, "O": 0.086}, "rms_displacement_along_one_axis_at_0_K_Å": {"La": 0.035, "Zn": 0.041, "Ti": 0.038, "O": 0.058}, "rms_displacement_by_axis_at_298_K_Å": {"La": {"a": 0.077, "b": 0.079, "c": 0.076}, "Zn": {"a": 0.074, "b": 0.075, "c": 0.076}, "Ti": {"a": 0.065, "b": 0.067, "c": 0.065}, "O": {"a": 0.084, "b": 0.088, "c": 0.085}}}, "structure": {"cell": {"a": 5.568, "b": 5.629, "c": 9.651, "beta": 125.17}, "sites": [["La", "4e", 0.2572, 0.0387, 0.7492], ["Zn", "2a", 0, 0, 0], ["Ti", "2d", 0.5, 0, 0.5], ["O", "4e", 0.1773, 0.0205, 0.2588], ["O", "4e", 0.2628, 0.7023, 0.0421], ["O", "4e", 0.3433, 0.2192, 0.0446]], "relaxed_in": "r²SCAN", "starting_structure": "a measured one from the Crystallography Open Database"}, "ground_state": {"method": "r²SCAN", "program": "dft", "energy_above_hull_meV_per_atom": 0, "magnetic_order": "none"}, "notes_on_the_results": {"notes": ["The optical frequencies at Γ are without the shift of the longitudinal modes, which takes none above the highest.", "The zone's boundary is listed only where a wave doubles the cell. The softest mode there has 84% of its kinetic energy on La. La moves furthest."]}, "run_times": {"this_property": ["r²SCAN single point (20 atoms, 64 k-points): 22 s on 4 vCPUs (AMD EPYC).", "r²SCAN single point, 144 runs: from 11 s (20 atoms, 64 k-points) to 71 s (40 atoms, 32 k-points) on 16 vCPUs (AMD EPYC), summing to 65 min.", "r²SCAN DFPT permittivity and Born charges with their ground state (20 atoms, 36 k-points, further k-points of its own for the field's response): 18 s on 16 vCPUs (AMD EPYC).", "phonopy, phonon spectrum and thermal properties from given force constants (20 atoms): 7 s on 4 vCPUs (AMD EPYC).", "phonopy, phonon density of states from given force constants (20 atoms): 3 s on 4 vCPUs (AMD EPYC).", "phonopy, phonon dispersion from given force constants (20 atoms): 2 s on 4 vCPUs (AMD EPYC).", "Together these used 18 vCPU-hours."]}}